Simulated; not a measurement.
{"formula": "La8RuIn2", "space_group": "C2/m", "property": "Mössbauer parameters", "of": {"nucleus": "99Ru"}, "method": {"name": "r²SCAN", "program": "our DFT code", "known_error": "In our tests its isomer shifts missed 11 measured ones by 0.06 mm/s on average, of a range of 1.9."}, "notes": ["The parameters are for atoms at rest. Velocities are for the γ ray of 89.4 keV. The coupling is eQVzz, for the excited level's tabulated quadrupole moment Q of +231 mb (Stone, IAEA, INDC(NDS)-0833, 2021).", "The isomer shift is against Ru metal, from the density at the nucleus by a straight line that is fitted to the measured shifts of 11 sites. Four of those are complex ions, which we calculated in salts of our own choice. We haven't compared this nucleus's calculated couplings with measured ones.", "Spin–orbit coupling is left out, which can move the gradients at and beside In. In our tests it moved some heavy elements' by next to nothing, and Bi's in Bi₂Se₃ by over half."], "structure": {"cell": {"a": 18.64, "b": 5.695, "c": 7.05, "beta": 111.33}, "sites": [["La", "4i", 0.0923, 0, 0.3954], ["La", "4i", 0.1441, 0, 0.9149], ["La", "4i", 0.2895, 0, 0.7593], ["La", "4i", 0.4981, 0, 0.2188], ["Ru", "2a", 0, 0, 0], ["In", "4i", 0.3232, 0, 0.3151]], "relaxed_in": "r²SCAN", "starting_structure": "a calculated one from the Alexandria database"}, "values": {"sites": {"Ru": {"isomer_shift_mm_per_s": 0.12, "quadrupole_coupling_mm_per_s": 0.93, "Vzz_1e21_V_per_m2": 12.0, "asymmetry": 0.71, "Vzz_axis": "towards a neighbouring La"}}}, "ground_state": {"method": "r²SCAN", "program": "our DFT code", "energy_above_hull_meV_per_atom": 32, "magnetic_order": "none"}, "repeats": [{"of": "a Mössbauer calculation", "report": ["Mössbauer parameters of ⁹⁹Ru, by VASP in r²SCAN, for the crystal at rest and without moments. Every atom is held where it was in our DFT code's calculation of the quadrupole splitting.", "Ru: quadrupole coupling eQVzz +0.96 mm/s, from Vzz = +12.3 towards a neighbouring La and η = 0.67.", "Vzz is in 10²¹ V/m², and the coupling is for Q = +231 mb, which is the excited level's.", "Spin–orbit coupling is left out, which can move the gradients at and beside In.", "By ABINIT in r²SCAN, with every atom held where it was in our DFT code's calculation, the isomer shift of ⁹⁹Ru is +0.07 mm/s at Ru. ABINIT freezes the core electrons, so it has a straight-line calibration of its own, which misses 11 measured sites by 0.06 mm/s on average.", "ABINIT's shift is for our DFT code's structure, and comes from a line of its own, fitted to nearly the same measured crystals. The number of sites follows from the structure, which the repeat holds, so it isn't checked."]}], "notes_on_the_results": {"notes": ["By Löwdin's projections, Ru's d orbitals hold 7.42 electrons, and dxy + dx²−y² − (dxz + dyz)/2 − dz² is +0.05, with z along the axis of Vzz. These counts move charge from anions to cations, so they compare only between sites with like neighbours, and to about 0.03 electron. A positive imbalance makes Vzz more positive, but uneven p orbitals, which aren't counted, often outweigh it."]}, "run_times": {"this_property": ["Our DFT code, r²SCAN single point with electric field gradients, 2 runs (11 atoms): 13 s (243 k-points) and 19 s (540 k-points) on 16 vCPUs (AMD EPYC).", "Our DFT code, r²SCAN single point (11 atoms, 243 k-points): 18 s on 16 vCPUs (AMD EPYC).", "Together these used 13 vCPU-minutes."]}}